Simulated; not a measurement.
{"formula": "NiCo8S8", "space_group": "Fm-3m", "property": "magnetic ground state among collinear orders", "method": {"name": "r²SCAN", "program": "dft", "known_error": "On metals of V to Ni other than oxides and halides in our tests, it told rightly whether a magnet has a net moment or is an antiferromagnet in 82 of 96, made strong magnets' net moments 14% too large on average, and gave moments to 13 of 22 that have no magnetic order. Its competing phases and elements may have used any of our builds. Put on one zero, their energies agreed within 0.13 meV per atom in nine of ten, but about one magnetic run in fifty ended in another state."}, "notes": ["The moments are spins alone, and a site's is that within a sphere whose radius is about 0.4 of its atom's shortest bond.", "Plain r²SCAN's moments in the antiferromagnetic metals that we tested were about right where the measured ones are large, but 1 to 2 μB too high where those are about 2 μB or less. Plain r²SCAN also gives moments, small or large, to many metals that have no magnetic order."], "caution": "Some of these results are doubtful; see the notes after them.", "structure": {"cell": {"a": 9.811}, "sites": [["Ni", "4a", 0, 0, 0], ["Co", "32f", 0.3737, 0.3737, 0.3737], ["S", "8c", 0.25, 0.25, 0.25], ["S", "24e", 0.2427, 0, 0]], "relaxed_in": "r²SCAN", "starting_structure": "a calculated one from the Open Quantum Materials Database"}, "values": {"magnetic_order": "antiferromagnetic", "kind_of_order_is_decided_in_this_method": false, "net_moment_μB_per_formula_unit": 0.0, "site_moments_μB": {"Co": [0.48, -0.48]}, "list_of_orders": [{"order": "the ground state's order (spins opposed in 1/3 of the Co–Co pairs at 2.48 Å, 2/3 at 3.41 Å and all at 4.22 Å)", "energy_meV_per_magnetic_atom": -2.0}, {"order": "spins opposed in none of the Co–Co pairs at 2.48 Å, all at 3.41 Å and all at 4.22 Å (0.5 μB on only half of the Co)", "energy_meV_per_magnetic_atom": -1.9}, {"order": "spins opposed in half of the Co–Co pairs at 2.48 Å, half at 3.41 Å and all at 4.22 Å (0.2 to 0.6 μB on Co)", "energy_meV_per_magnetic_atom": -1.8}, {"order": "no moments", "energy_meV_per_magnetic_atom": 0}]}, "ground_state": {"method": "r²SCAN", "program": "dft", "energy_above_hull_meV_per_atom": 65}, "notes_on_the_results": {"notes": ["By their coarse meshes of k-points, the list's energies can be several meV off.", "The magnetic order is undecided, since the lowest states are too close to rank with confidence. The values are for one of them. Spins are opposed in 1/3 of the Co–Co pairs at 2.48 Å and in 2/3 at 3.43 Å. The spins form alternating (100) layers, 2.5 Å apart. DFT often gives a metal weak moments that the real one lacks, so this one's may not be real.", "This is the lowest state found from 27 collinear starts. The list's distances and energies, per Co, are from rougher runs with fewer k-points, on the structure relaxed from parallel spins. With the two compared states relaxed and with the full k-points, this state lies 1.8 meV per Co below the state without moments."]}}